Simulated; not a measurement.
{"formula": "YPt5Sb", "space_group": "P4/mmm", "property": "Mössbauer parameters", "of": {"nucleus": "121Sb"}, "method": {"name": "r²SCAN", "program": "dft", "known_error": "In our tests its isomer shifts missed 16 measured ones by 0.5 mm/s on average, and its quadrupole couplings missed 83 measured ones of various elements, three of them Sb's, by 10% in the median."}, "notes": ["The parameters are for atoms at rest. Velocities are for the γ ray of 37.13 keV. The coupling is eQVzz, for the ground level's tabulated quadrupole moment Q of −543 mb (Stone, IAEA, INDC(NDS)-0833, 2021).", "The isomer shift is against InSb, from the density at the nucleus by a straight line that is fitted to the measured shifts of 16 sites. In our tests that line put InSb itself at +0.47 mm/s, and not at zero. How well it ranks similar crystals hasn't been tested.", "Spin–orbit coupling is left out, which can move the gradients at and beside Pt and Sb. In our tests it moved some heavy elements' by next to nothing, and Bi's in Bi₂Se₃ by over half."], "values": {"sites": {"Sb": {"isomer_shift_mm_per_s": 2.79, "quadrupole_coupling_mm_per_s": -0.82, "Vzz_1e21_V_per_m2": 1.87, "asymmetry": 0, "Vzz_axis": "along c"}}}, "structure": {"cell": {"a": 4.105, "c": 7.527}, "sites": [["Y", "1a", 0, 0, 0], ["Pt", "1c", 0.5, 0.5, 0], ["Pt", "4i", 0, 0.5, 0.2722], ["Sb", "1d", 0.5, 0.5, 0.5]], "relaxed_in": "r²SCAN", "starting_structure": "a guess, made by putting other elements into another crystal's structure, and relaxing or resizing it with learned potentials"}, "ground_state": {"method": "r²SCAN", "program": "dft", "energy_above_hull_meV_per_atom": 0, "magnetic_order": "none"}, "notes_on_the_results": {"notes": ["By Löwdin's projections, Sb's valence shell holds 1.55 s and 3.35 p electrons, of which the p orbital along the axis of Vzz holds 1.09 electrons, and the two across it 1.13 each on average. These counts move charge from anions to cations, so they compare only between sites with like neighbours, and to about 0.03 electron. In our tests an imbalance of under 0.2 electron followed the gradient poorly. In a few test crystals an s electron was worth about −19 mm/s of shift, and a p electron +1."]}, "run_times": {"this_property": ["r²SCAN single point with electric field gradients (7 atoms, 3,150 k-points): 13 s on 16 vCPUs (AMD EPYC).", "r²SCAN single point with electric field gradients (7 atoms, 1,452 k-points): 26 s on 4 vCPUs (AMD EPYC).", "r²SCAN single point (7 atoms, 720 k-points): 20 s on 4 vCPUs (AMD EPYC).", "Together these used 6.5 vCPU-minutes."]}}